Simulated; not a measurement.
{"formula": "InBi2", "space_group": "P2_1/m", "property": "optical response and colour of a metal", "method": {"name": "r²SCAN+rVV10", "program": "dft", "known_error": "In our tests on 21 metals, its reflectance near 633 nm missed the measured one by 4 percentage points in the median, but by 19 to 28 in copper, TiN and AuAl₂, and in an earlier test by 38 in VN."}, "notes": ["The spectrum is that of independent particles, without local fields or spin–orbit coupling. The free electrons' damping isn't calculated, but taken as 0.1 eV. The transitions between bands are smeared by 0.1 eV, and their lifetimes, which would smooth peaks and dips, are left out.", "A reflectance is a flat surface's at normal incidence, and the colour is that of its mirror reflection in daylight. They and ε are means over polarisations. The film is free-standing and has that mean ε, and the sunlight is AM1.5G. The sphere is far smaller than the wavelength, and a value for a range is a mean over photon energy. The dip is the lowest clear local minimum from 390 to 750 nm, and its place is only rough.", "The lowest plasmon is taken as the first energy at which ε₁ rises through zero with an ε₂ under 2, or under 5 if that zero is sharp. The strongest peak of energy loss can lie far higher. Over 8 eV ε₁ often grazes zero, so the plasmon can be many eV wide, and another zero could have counted. Its energy hasn't been tested against measurement."], "values": {"unscreened_plasma_energy_of_free_electrons_eV": 4.42, "least_unscreened_plasma_energy_over_polarisations_eV": 3.26, "polarisation_of_plasmon_and_onset": "in the direction in which the crystal conducts best", "lowest_plasmon_eV": 12.02, "interband_onset_eV": null, "reflectance_percent": {"450 nm": 64, "550 nm": 67, "633 nm": 67, "650 nm": 66}, "permittivity_at_633_nm": {"ε1": -7.7, "ε2": 31}, "dip_in_reflectance": {"wavelength_nm": 410, "reflectance_percent": 60}, "interband_ε2": {"0.5 eV": 62, "0.75 eV": 47, "1 eV": 47, "1.25 eV": 47, "1.5 eV": 42, "2 eV": 30, "3 eV": 16, "5 eV": 5.0}, "plasmonic_quality_−ε1/ε2_at_633_nm": 0.25, "colour_CIELAB": {"L*": 85, "a*": -1, "b*": 3, "C*": 3}, "sunlight_absorbed_by_an_opaque_piece_percent": 33, "daylight_through_a_10_nm_film_percent": 16, "width_of_hyperbolic_range_eV": 0.0, "absorption_of_a_small_sphere_in_water_um2_per_um3": {"400 to 700 nm": 12, "700 to 1350 nm": 3.0}, "mean_interband_ε2_from_800_to_2500_nm": 47}, "structure": {"cell": {"a": 4.931, "b": 4.452, "c": 8.803, "beta": 98.5}, "sites": [["In", "2e", 0.0046, 0.25, 0.1627], ["Bi", "2e", 0.5722, 0.25, 0.8695], ["Bi", "2e", 0.7875, 0.25, 0.4626]], "relaxed_in": "r²SCAN+rVV10", "starting_structure": "a calculated one from the Alexandria database"}, "ground_state": {"method": "r²SCAN+rVV10", "program": "dft", "energy_above_hull_meV_per_atom": 61, "magnetic_order": "none"}, "notes_on_the_results": {"notes": ["The free electrons' plasma energy is 4.42 eV (5.0 along b, 4.7 at 27° from c and 3.3 at 36° from a). The plasmon is given for light polarised in the direction in which the crystal conducts best. With the transitions between bands, the lowest plasmon lies at 12.02 eV, where that polarisation's ε₁ rises through zero and ε₂, with the free electrons' part, is 0.56.", "For light polarised in the direction in which the crystal conducts best, the ε₂ of the transitions between bands is already over 1 at 0.3 eV, the lowest energy that is looked at, so no onset is given. A clear window, in which it stays under 1 just above the plasmon, is looked for only where the plasmon lies under 5 eV.", "At 633 nm, by axis, ε is −19 + 26i at 20° from c, −11 + 29i along b and 6.3 + 37i at 28° from a. Depending on the polarisation, the reflectance runs from 61 to 73%, a contrast of 12 points.", "The absorption of a small sphere of it in water has no strong, clear peak between 0.5 and 5 eV, but rises to 81 μm² per μm³ by 5 eV. The sphere's plasmon needs ε₁ near −3.5 and a small ε₂.", "From 0.59 eV to 2.06 eV, ε₁ is negative for one polarisation and positive for another. But to count as hyperbolic it has to be larger in size than ε₂ in both, and no such range is 0.05 eV wide. Within that stretch it comes nearest at 0.82 eV, where ε is −27 + 57i along b and 19 + 37i at 29° from c."]}, "run_times": {"this_property": ["r²SCAN+rVV10 single point with independent-particle optics (6 atoms, 320 k-points, 96 bands, k·p interpolation between the k-points): 2.4 min on 4 vCPUs (Intel Xeon)."]}}